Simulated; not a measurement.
{"formula": "La2PdCu3Sb4", "space_group": "P-4m2", "property": "plasma frequency and Fermi velocity", "method": {"name": "r²SCAN", "program": "The DFT code and BoltzTraP2 26.3.1", "known_error": "In our tests on 28 metals, its plasma frequencies missed the measured ones by 13% in the median and were mostly too high, most of all in the magnets Fe and FeSn, at 1.7 and 2.6 times the measured."}, "notes": ["BoltzTraP2 interpolated the bands from 234 irreducible k-points. The sums over the Fermi surface are at 300 K, without spin–orbit coupling. The plasma frequency is Drude's, unscreened. All electrons are taken to have one mean free path λ, which isn't calculated. Correlations that make electrons heavier are left out."], "values": {"plasma_frequency_eV": 4.26, "rms_fermi_velocity_1e5_m_per_s": 8.56, "resistivity_times_mean_free_path_1e-16_ohm_m2": 26.3, "lowest_plasma_frequency_eV": 1.62, "highest_plasma_frequency_eV": 5.09, "resistivity_times_mean_free_path_along_best_axis_1e-16_ohm_m2": 19.2, "resistivity_times_mean_free_path_along_worst_axis_1e-16_ohm_m2": 101}, "structure": {"cell": {"a": 4.599, "c": 10.476}, "sites": [["La", "2g", 0, 0.5, 0.2378], ["Pd", "1a", 0, 0, 0], ["Cu", "1b", 0.5, 0.5, 0], ["Cu", "2g", 0, 0.5, 0.6271], ["Sb", "1c", 0.5, 0.5, 0.5], ["Sb", "1d", 0, 0, 0.5], ["Sb", "2g", 0, 0.5, 0.867]], "relaxed_in": "r²SCAN", "starting_structure": "a calculated one from the Alexandria database"}, "ground_state": {"method": "r²SCAN", "program": "dft", "energy_above_hull_meV_per_atom": 56, "magnetic_order": "none"}, "notes_on_the_results": {"notes": ["The plasma frequency is 5.09 eV in the ab plane and 1.62 along c, with a root mean square of 4.26. On their own k-mesh, these sums have 0.21 states per eV and atom at the Fermi level.", "The resistivity times λ is 19.2 × 10⁻¹⁶ Ω m² in the ab plane and 101 along c, with a harmonic mean of 26.3."]}, "run_times": {"this_property": ["r²SCAN single point with band energies (10 atoms, 196 k-points, bands at 42 k-points): 31 s on 4 vCPUs (AMD EPYC).", "r²SCAN single point with band energies, 4 runs (10 atoms, 196 k-points): from 26 s (bands at 234 k-points) to 34 s (bands at 320 k-points) on 16 vCPUs, summing to 2.1 min.", "BoltzTraP2, band interpolation and Boltzmann transport, 3 runs (10 atoms, 5 bands): from 6 s (42 irreducible k-points) to 6 s (234 irreducible k-points) on 4 vCPUs (AMD EPYC), summing to 18 s.", "Together these used 37 vCPU-minutes."]}}